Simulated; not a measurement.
{"formula": "Li4Sm3Ge4", "space_group": "Immm", "property": "Bader charges", "method": {"name": "r²SCAN, with Bader's analysis of the density", "program": "our DFT code", "known_error": "In our tests on ten compounds of lanthanides with 4f in the core, our DFT code's charge on the lanthanide was 0.03 to 0.08 e higher than VASP's, and no other element's differed by more."}, "notes": ["Sites are numbered by element in the order of the structure's list, and are given only where an element's atoms differ by 0.05 e or more.", "A Bader charge is not an oxidation state: in a salt it's usually smaller, and in an alloy it also counts how the atoms share the space.", "Our own script averages the atoms' charges, and gives any maximum of the density on a bond between two like atoms of a non-metal or metalloid to those atoms.", "Electrons between the atoms, as in an electride, count as an atom's unless the density has a maximum there.", "The remaining notes are on the crystal's structure and ground state.", "Sm is calculated as trivalent, with its 4f electrons held in the core, so their moment and levels are left out. Its PAW file is pslibrary's, regenerated with an added f projector that was set by agreement with VASP."], "values": {"mean_charges_e": {"Li": 0.83, "Sm": 1.44, "Ge": -1.91}, "charges_of_unlike_sites_e": {"Sm1": 1.5, "Sm2": 1.42, "Ge1": -1.61, "Ge2": -2.22}, "mean_basin_volumes_Å3": {"Li": 3.5, "Sm": 20.8, "Ge": 34.8}}, "structure": {"cell": {"a": 4.373, "b": 6.771, "c": 14.551}, "sites": [["Li", "8l", 0, 0.3094, 0.3282], ["Sm", "2a", 0, 0, 0], ["Sm", "4j", 0.5, 0, 0.3692], ["Ge", "4h", 0, 0.1857, 0.5], ["Ge", "4i", 0, 0, 0.2134]], "relaxed_in": "r²SCAN", "starting_structure": "a measured one from the Crystallography Open Database"}, "ground_state": {"method": "r²SCAN", "program": "our DFT code", "energy_above_hull_meV_per_atom": 0, "magnetic_order_without_4f_moments": "none"}, "run_times": {"this_property": ["Our DFT code, r²SCAN single point with Bader charges (11 atoms, 432 k-points): 30 s on 4 vCPUs (AMD EPYC)."]}}